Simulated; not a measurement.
{"material": "amorphous Al₀.₈Si₀.₂O₁.₆ on 4H-SiC", "family": "amorphous insulators on GaN and silicon carbide", "design": {"channel": "4H-SiC", "host": "Al", "guest": "Si", "share": 0.2, "nitrogen": 0}, "what": "one cell of amorphous Al₀.₈Si₀.₂O₁.₆", "formula": "Al36O72Si9", "method": "Quenched from the melt with the learned potential PET-MAD, which also gave the vibrations, and relaxed with its cell in r²SCAN (our DFT code). The gap with vibrations is from one snapshot, so its difference from the gap at rest is noisy. A gap is at Γ. It passes over one filled level for every 20 anions, and up to as many empty ones that are spread over fewer than ten atoms. Our DFT code is version 0.2.0, and VASP is version 6.6.1, in our patched build r10. PET-MAD gives forces in two ways, as the gradient of its energy and by a quicker direct prediction, which needn't agree with it. This cell was quenched with the gradient, and the glasses in the method's own check against measurements with the direct forces. The optical permittivity is from r²SCAN in VASP.", "check_against_measurements": {"summary": "Barriers for holes were compared with 18 photoemission values from three groups, mostly of simple oxides on GaN. A change of insulator within one group's values was 0.63 eV off, against 1.03 eV for predicting no change, but among the metal oxides alone it was hardly better than predicting no change. Barriers for electrons failed the same check (1.6 eV off, no better than no change), and oxynitrides, the interface's own dipole and the other properties are unchecked.", "properties": {"barrier for holes": {"bar": "missed, with an error in a change of 0.63 eV, where 0.5 was allowed and predicting no change gives 1.03", "least_change_taken_as_resolved": "0.65 eV"}}, "failed": {"barrier for electrons": "an error in a change of 1.63 eV, against a bar of 0.50 and 1.60 for predicting no change"}}, "known_limit": "Against 12 measured cases on GaN and SiC, ten of this method's conduction edges were within about 0.8 eV, as often high as low. MgO's was about 3 eV too low, and that of an oxide of Al and Ti 1.5 eV too high. So a change in the barrier for electrons between insulators was no better than predicting none.", "caveats": ["By our own rule, a cell is partly crystallised if its cations' strongest Bragg peak is over half a perfect crystal's. Glassy ones have 0.15 to 0.4 of it, and some lie between.", "The hybrid's gaps of these glasses can miss those of real films by about 2 eV either way. Silica's is 9.9 eV against a measured 8.9 (Afanas'ev and Stesmans, 2000), and MgO's barriers on GaN are 2.3 eV for holes and 0.1 for electrons, against a measured 1.2 and 2.8 (Supardan and colleagues, 2019)."], "quench_ps": 14.1, "partly_crystallised": false, "density_g_cm3": 2.522, "optical_permittivity_zz": 2.4, "gap_ev": {"r2scan": 4.199, "hse06": 5.312, "dielectric_dependent_pbe0": 7.732, "dielectric_dependent_pbe0_with_vibrations": 7.494}, "cations": {"Al": {"anions_around": 4.222, "median_bond_angstrom": 1.793}, "Si": {"anions_around": 4.0, "median_bond_angstrom": 1.63}}, "largest_force_left_ev_angstrom": 0.024, "structure_from_learned_potential": {"lattice_angstrom": [[11.652, 0.0, 0.0], [0.0, 11.652, 0.0], [0.0, 0.0, 11.652]], "sites_fractional": [["O", 0.2136, 0.9147, 0.8487], ["O", 0.846, 0.3936, 0.4569], ["O", 0.3089, 0.3666, 0.554], ["O", 0.2361, 0.1343, 0.5121], ["Al", 0.1856, 0.8845, 0.3194], ["Al", 0.7785, 0.0575, 0.5062], ["Al", 0.2697, 0.7887, 0.7975], ["Al", 0.5433, 0.6224, 0.4925], ["O", 0.2152, 0.2859, 0.3288], ["O", 0.928, 0.43, 0.8482], ["O", 0.7696, 0.7579, 0.2447], ["Al", 0.7646, 0.8136, 0.1106], ["Si", 0.351, 0.4904, 0.6099], ["O", 0.4234, 0.7743, 0.8213], ["Al", 0.8336, 0.3605, 0.1782], ["Al", 0.5306, 0.1923, 0.4377], ["Al", 0.3978, 0.6816, 0.9407], ["O", 0.1284, 0.4767, 0.3575], ["O", 0.0429, 0.8705, 0.2676], ["Al", 0.7661, 0.7746, 0.3867], ["O", 0.6303, 0.75, 0.4548], ["Al", 0.5217, 0.8921, 0.8239], ["O", 0.0734, 0.0302, 0.4084], ["Al", 0.5227, 0.8515, 0.4888], ["O", 0.4156, 0.1573, 0.3475], ["O", 0.8364, 0.6458, 0.4472], ["Al", 0.5144, 0.5041, 0.7917], ["Si", 0.3651, 0.8001, 0.1534], ["O", 0.4309, 0.6891, 0.0922], ["O", 0.4638, 0.5435, 0.9389], ["O", 0.3079, 0.4994, 0.1113], ["O", 0.4799, 0.0904, 0.1462], ["O", 0.7469, 0.7026, 0.0022], ["Al", 0.8963, 0.2613, 0.4889], ["O", 0.2255, 0.7734, 0.6577], ["O", 0.4047, 0.4726, 0.3714], ["O", 0.2546, 0.6668, 0.8915], ["O", 0.779, 0.7415, 0.6398], ["O", 0.9158, 0.8218, 0.0581], ["Al", 0.0014, 0.9224, 0.1292], ["Al", 0.4242, 0.0155, 0.2795], ["Al", 0.0195, 0.4393, 0.0042], ["O", 0.7906, 0.9958, 0.6558], ["Si", 0.2267, 0.9546, 0.9801], ["O", 0.467, 0.8869, 0.1911], ["O", 0.4641, 0.9515, 0.4068], ["O", 0.506, 0.9436, 0.9577], ["O", 0.4537, 0.0108, 0.7475], ["Al", 0.9035, 0.6825, 0.9957], ["O", 0.1131, 0.9766, 0.0502], ["Al", 0.8377, 0.3115, 0.9052], ["Al", 0.7934, 0.1358, 0.7244], ["Si", 0.5336, 0.437, 0.3279], ["O", 0.9565, 0.2863, 0.2631], ["O", 0.5402, 0.4641, 0.1918], ["O", 0.3171, 0.2822, 0.0682], ["O", 0.4863, 0.53, 0.6063], ["O", 0.631, 0.0909, 0.4954], ["Al", 0.2663, 0.1497, 0.36], ["Al", 0.2083, 0.5337, 0.8357], ["O", 0.8978, 0.3531, 0.0393], ["Al", 0.2814, 0.7196, 0.5231], ["O", 0.8096, 0.1919, 0.5886], ["Al", 0.8629, 0.1619, 0.2452], ["O", 0.5815, 0.9107, 0.6171], ["O", 0.8782, 0.6554, 0.842], ["O", 0.6221, 0.53, 0.3987], ["O", 0.9196, 0.0296, 0.2027], ["Al", 0.5496, 0.0705, 0.635], ["O", 0.7537, 0.2356, 0.1846], ["O", 0.636, 0.1536, 0.7468], ["O", 0.3007, 0.8503, 0.0396], ["Al", 0.7169, 0.8682, 0.6753], ["Al", 0.7887, 0.5058, 0.3828], ["O", 0.087, 0.9925, 0.6227], ["O", 0.1121, 0.3798, 0.1254], ["Al", 0.0878, 0.3596, 0.2763], ["O", 0.8987, 0.5529, 0.6461], ["O", 0.3062, 0.0724, 0.9672], ["O", 0.461, 0.1819, 0.5761], ["O", 0.1734, 0.4266, 0.938], ["O", 0.2881, 0.1938, 0.7469], ["Al", 0.107, 0.8489, 0.5874], ["Al", 0.3199, 0.2219, 0.6085], ["Si", 0.0982, 0.0952, 0.5306], ["Al", 0.3695, 0.1062, 0.8291], ["Al", 0.2607, 0.43, 0.4042], ["Al", 0.5578, 0.9688, 0.09], ["O", 0.0319, 0.2149, 0.5382], ["O", 0.5778, 0.3171, 0.3764], ["O", 0.8708, 0.1869, 0.8349], ["Si", 0.9485, 0.5475, 0.7754], ["Al", 0.7206, 0.691, 0.8502], ["O", 0.4822, 0.1898, 0.911], ["O", 0.8068, 0.4902, 0.2381], ["Al", 0.4047, 0.1679, 0.0441], ["O", 0.1911, 0.823, 0.4586], ["O", 0.6656, 0.8337, 0.8131], ["O", 0.5214, 0.3578, 0.7682], ["O", 0.6977, 0.9423, 0.1071], ["O", 0.277, 0.7801, 0.2542], ["Al", 0.4516, 0.5301, 0.0958], ["Si", 0.2379, 0.393, 0.0637], ["O", 0.9934, 0.7559, 0.5786], ["O", 0.6875, 0.3113, 0.9095], ["O", 0.4301, 0.7307, 0.5087], ["Si", 0.8838, 0.6739, 0.5791], ["O", 0.3309, 0.5009, 0.7477], ["O", 0.0008, 0.5817, 0.0297], ["Al", 0.9471, 0.9733, 0.3454], ["Si", 0.5856, 0.2573, 0.836], ["O", 0.8274, 0.9139, 0.4292], ["O", 0.0836, 0.5685, 0.7678], ["O", 0.6317, 0.5921, 0.7911], ["O", 0.269, 0.5697, 0.5294], ["O", 0.2655, 0.015, 0.284], ["O", 0.8615, 0.1254, 0.3942]]}, "structure_after_r2scan": {"lattice_angstrom": [[11.609, -0.047, -0.001], [-0.047, 11.267, 0.008], [-0.001, 0.008, 11.961]], "sites_fractional": [["O", 0.2036, 0.9093, 0.8552], ["O", 0.8359, 0.3953, 0.4571], ["O", 0.3121, 0.3668, 0.5516], ["O", 0.2368, 0.1312, 0.5186], ["Al", 0.188, 0.862, 0.3139], ["Al", 0.7902, 0.057, 0.5174], ["Al", 0.2665, 0.7878, 0.7945], ["Al", 0.5391, 0.6282, 0.4724], ["O", 0.2026, 0.2794, 0.3289], ["O", 0.9297, 0.4267, 0.8523], ["O", 0.7857, 0.7641, 0.2476], ["Al", 0.7705, 0.8161, 0.1158], ["Si", 0.3559, 0.4959, 0.6039], ["O", 0.4185, 0.773, 0.8275], ["Al", 0.8297, 0.3659, 0.1754], ["Al", 0.5254, 0.1625, 0.4326], ["Al", 0.3864, 0.6819, 0.9478], ["O", 0.134, 0.4837, 0.3523], ["O", 0.0444, 0.8735, 0.2721], ["Al", 0.777, 0.7777, 0.3859], ["O", 0.634, 0.7561, 0.4396], ["Al", 0.5219, 0.8897, 0.8361], ["O", 0.0839, 0.0614, 0.398], ["Al", 0.5338, 0.8676, 0.4715], ["O", 0.3941, 0.1603, 0.3491], ["O", 0.8368, 0.6423, 0.448], ["Al", 0.5032, 0.5009, 0.806], ["Si", 0.365, 0.7924, 0.1531], ["O", 0.4378, 0.6854, 0.092], ["O", 0.4481, 0.5341, 0.9442], ["O", 0.3001, 0.5058, 0.1134], ["O", 0.4787, 0.0956, 0.1449], ["O", 0.7513, 0.7065, 0.004], ["Al", 0.8989, 0.2696, 0.4978], ["O", 0.2297, 0.7887, 0.6539], ["O", 0.4018, 0.4669, 0.367], ["O", 0.2482, 0.6628, 0.8863], ["O", 0.7685, 0.7306, 0.6333], ["O", 0.9198, 0.8299, 0.0603], ["Al", 0.0037, 0.9299, 0.1367], ["Al", 0.4205, 0.0254, 0.273], ["Al", 0.018, 0.4403, 0.0021], ["O", 0.789, 0.9872, 0.6619], ["Si", 0.2263, 0.9505, 0.9818], ["O", 0.4616, 0.8862, 0.1953], ["O", 0.5111, 0.9874, 0.3865], ["O", 0.5112, 0.9332, 0.9691], ["O", 0.4627, 0.0097, 0.7565], ["Al", 0.9075, 0.6907, 0.9905], ["O", 0.1202, 0.9795, 0.0599], ["Al", 0.8371, 0.308, 0.9107], ["Al", 0.8005, 0.1287, 0.732], ["Si", 0.5285, 0.4219, 0.3248], ["O", 0.9514, 0.2972, 0.2594], ["O", 0.5326, 0.4474, 0.1904], ["O", 0.3173, 0.2847, 0.0633], ["O", 0.4869, 0.5432, 0.5878], ["O", 0.646, 0.0991, 0.5122], ["Al", 0.2439, 0.1347, 0.3631], ["Al", 0.2094, 0.5256, 0.8283], ["O", 0.8934, 0.3562, 0.0405], ["Al", 0.2851, 0.7295, 0.5231], ["O", 0.8328, 0.1881, 0.603], ["Al", 0.8578, 0.1696, 0.2561], ["O", 0.5769, 0.908, 0.6087], ["O", 0.8774, 0.6575, 0.841], ["O", 0.6172, 0.5253, 0.3878], ["O", 0.9226, 0.0379, 0.2113], ["Al", 0.5586, 0.071, 0.6406], ["O", 0.7483, 0.2377, 0.1899], ["O", 0.6428, 0.1547, 0.7499], ["O", 0.3004, 0.8399, 0.0387], ["Al", 0.7069, 0.8589, 0.6727], ["Al", 0.7806, 0.5056, 0.3774], ["O", 0.0651, 0.9957, 0.6049], ["O", 0.1087, 0.3796, 0.122], ["Al", 0.086, 0.3658, 0.2721], ["O", 0.8929, 0.5424, 0.6511], ["O", 0.3107, 0.0686, 0.9637], ["O", 0.4593, 0.1643, 0.5719], ["O", 0.1726, 0.424, 0.9366], ["O", 0.2935, 0.1956, 0.7443], ["Al", 0.1009, 0.8476, 0.5836], ["Al", 0.3253, 0.2193, 0.6075], ["Si", 0.0965, 0.1093, 0.5287], ["Al", 0.3726, 0.1085, 0.8287], ["Al", 0.2595, 0.4201, 0.4004], ["Al", 0.5586, 0.9678, 0.0973], ["O", 0.0409, 0.2374, 0.5387], ["O", 0.5715, 0.2986, 0.374], ["O", 0.8696, 0.1766, 0.8474], ["Si", 0.9479, 0.5452, 0.7755], ["Al", 0.7177, 0.6888, 0.8582], ["O", 0.4849, 0.1911, 0.9111], ["O", 0.8027, 0.4975, 0.2369], ["Al", 0.407, 0.1698, 0.0399], ["O", 0.1845, 0.8225, 0.4566], ["O", 0.6625, 0.8314, 0.8109], ["O", 0.5216, 0.3556, 0.7652], ["O", 0.6991, 0.9461, 0.1164], ["O", 0.276, 0.7586, 0.2481], ["Al", 0.4472, 0.5218, 0.098], ["Si", 0.2339, 0.3956, 0.0616], ["O", 0.9902, 0.7471, 0.5858], ["O", 0.6873, 0.3165, 0.9109], ["O", 0.4284, 0.7496, 0.4802], ["Si", 0.8777, 0.6645, 0.58], ["O", 0.3395, 0.5025, 0.7421], ["O", 0.0054, 0.5884, 0.0238], ["Al", 0.9566, 0.9841, 0.3493], ["Si", 0.5892, 0.2582, 0.836], ["O", 0.8423, 0.9162, 0.4351], ["O", 0.084, 0.5632, 0.7626], ["O", 0.6234, 0.5881, 0.8073], ["O", 0.2674, 0.578, 0.5352], ["O", 0.2672, 0.9961, 0.2872], ["O", 0.8662, 0.1335, 0.4027]]}, "run_times": ["r²SCAN and HSE06 on the channel's crystal in our DFT code (8 atoms): 8 s on 16 vCPUs (Intel Xeon).", "melt and quench of the insulator on the channel with PET-MAD, 10 runs (297 atoms): 975 to 6,351 s each on 16 vCPUs (AMD EPYC, Intel Xeon).", "r²SCAN relaxation of the stack in our DFT code, 10 runs (393 atoms): 176 to 672 s each on 16 vCPUs (AMD EPYC, Intel Xeon).", "melt, quench and vibrations of the glass with PET-MAD, on its energy's gradient, 6 runs (117 atoms): 5,749 to 5,872 s each on 4 vCPUs (AMD EPYC).", "r²SCAN relaxation of the glass in our DFT code, 6 runs (117 atoms): 71 to 146 s each on 16 vCPUs (AMD EPYC).", "levels of the glass in our DFT code, once with HSE06 and twice with dielectric-dependent PBE0, 6 runs (117 atoms): 137 to 496 s each on 16 vCPUs (AMD EPYC, Intel Xeon)."]}